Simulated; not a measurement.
{"formula": "C7H13Br3OTe", "space_group": "P-1", "property": "orbital make-up of the electronic states", "method": {"name": "r²SCAN+rVV10, with Löwdin's projections of the states", "program": "our DFT code", "known_error": "In our tests on 61 crystals, our DFT code and VASP agreed within 0.05 eV on a centre and 1 point on a share nine times in ten, but another choice of orbitals often changes a share by 10 to 60% of itself, and typically moves a centre by 0.1 eV, or by 0.3 for an early metal's d and 0.7 for a metal's p."}, "notes": ["Our DFT code projects the states on free atoms' orbitals, made orthogonal by Löwdin's method, and our own script averages over energy, so counts and shares are approximate.", "A shell's centre is the mean energy of the middle 80% of its filled states, over all its element's atoms, and its marks are the means around their 10% and 90% points. Its count includes its share of the bonds, so a formally empty shell has one too.", "What a shell has below the lowest energy that is counted, as in the 2s bands of N, O and F, is left out, so its count can be short.", "Energies are from the valence-band top, and states are counted down to −12 eV, or −17 for Te 5s. A shell may have gaps between its marks, so its centre is a mean and needn't be a level. Weight in a distant band can pull a mark far out, and the centre too.", "The shares of the highest filled and the lowest empty state are means over any states that are degenerate with them. Those within 0.3 eV can differ, since a flatter band nearby can outweigh that state.", "The rest of the states lies in shells that aren't named, such as most elements' outer s, or in no orbital, as between the atoms.", "These states are calculated without spin–orbit coupling, which would split Br 4p and Te 5p.", "The remaining notes are on the crystal's structure and ground state.", "In a crystal of molecules, the gap in r²SCAN+rVV10 was typically 35 to 45% narrower than by G₀W₀ in our tests."], "structure": {"cell": {"a": 7.912, "b": 8.815, "c": 9.203, "alpha": 86.93, "beta": 107.48, "gamma": 95.98}, "sites": [["C", "2i", 0.0634, 0.2632, 0.1719], ["C", "2i", 0.2048, 0.3222, 0.2786], ["C", "2i", 0.2396, 0.8153, 0.1504], ["C", "2i", 0.2786, 0.8859, 0.4227], ["C", "2i", 0.3419, 0.7792, 0.0437], ["C", "2i", 0.3686, 0.8363, 0.3109], ["C", "2i", 0.3933, 0.337, 0.2719], ["H", "2i", 0.0787, 0.2162, 0.0704], ["H", "2i", 0.1354, 0.724, 0.1529], ["H", "2i", 0.1687, 0.8029, 0.4305], ["H", "2i", 0.175, 0.9205, 0.113], ["H", "2i", 0.2232, 0.9951, 0.3873], ["H", "2i", 0.3727, 0.8999, 0.5366], ["H", "2i", 0.3625, 0.3036, 0.0577], ["H", "2i", 0.4015, 0.6712, 0.0721], ["H", "2i", 0.4288, 0.7291, 0.3504], ["H", "2i", 0.4368, 0.4588, 0.2624], ["H", "2i", 0.446, 0.8695, 0.0401], ["H", "2i", 0.4785, 0.9203, 0.3052], ["H", "2i", 0.4792, 0.2947, 0.3798], ["O", "2i", 0.417, 0.2527, 0.1548], ["Te", "2i", 0.1944, 0.7589, 0.8066], ["Br", "2i", 0.1898, 0.3991, 0.4631], ["Br", "2i", 0.1824, 0.0577, 0.7941], ["Br", "2i", 0.2114, 0.4476, 0.8434]], "relaxed_in": "r²SCAN+rVV10", "starting_structure": "a measured one from the Crystallography Open Database"}, "values": {"filled_shells": {"C 2p": {"electrons_per_atom": 3.0, "centre_eV": -4.23, "lower_mark_eV": -7.8, "upper_mark_eV": -1.4}, "H 1s": {"electrons_per_atom": 0.7, "centre_eV": -4.64, "lower_mark_eV": -9.3, "upper_mark_eV": -1.8}, "O 2p": {"electrons_per_atom": 4.6, "centre_eV": -3.88, "lower_mark_eV": -7.9, "upper_mark_eV": -1.1}, "Te 5s": {"electrons_per_atom": 1.8, "centre_eV": -10.49, "lower_mark_eV": -14.7, "upper_mark_eV": -3.0}, "Te 5p": {"electrons_per_atom": 2.8, "centre_eV": -3.25, "lower_mark_eV": -5.7, "upper_mark_eV": -0.9}, "Br 4p": {"electrons_per_atom": 5.3, "centre_eV": -1.39, "lower_mark_eV": -4.0, "upper_mark_eV": -0.4}}, "shares_within_0.3_eV_of_the_valence_band_top_percent": {"Br 4p": 68, "C 2p": 17, "Te 5p": 7, "Te 5s": 4, "H 1s": 2, "O 2p": 2, "the rest": 1}, "shares_within_0.3_eV_of_the_conduction_band_bottom_percent": {"Te 5p": 46, "Br 4p": 32, "C 2p": 12, "H 1s": 3, "the rest": 7}, "shares_of_the_highest_filled_state_percent": {"Br 4p": 73, "Te 5p": 11, "Te 5s": 6, "C 2p": 5, "O 2p": 2, "H 1s": 1, "the rest": 1}, "shares_of_the_lowest_empty_state_percent": {"Te 5p": 47, "Br 4p": 30, "C 2p": 11, "H 1s": 3, "O 2p": 1, "the rest": 8}}, "ground_state": {"method": "r²SCAN+rVV10", "program": "our DFT code", "energy_above_hull_meV_per_atom": 144, "magnetic_order": "none"}, "notes_on_the_results": {"notes": ["The remaining notes are on the crystal's structure and ground state.", "Its volume ends 5% smaller than in the measured structure from which it began. The calculation leaves out thermal and zero-point expansion."]}, "run_times": {"this_property": ["Our DFT code, r²SCAN+rVV10 single point with density of states (50 atoms, 36 k-points, 392-point k-mesh for the density of states): 2.4 min on 16 vCPUs (Intel Xeon)."]}}